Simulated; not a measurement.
{"formula": "Cu6PS5Br", "space_group": "R3c", "property": "Bader charges", "method": {"name": "r²SCAN, with Bader's analysis of the density", "program": "our DFT code", "known_error": "In our tests on over 100 crystals, our DFT code's and VASP's mean charges of an element differed by 0.01 e in the median, and by about 0.3 e at most, in perchlorates, where our DFT code's match a calculation with all the electrons."}, "notes": ["Sites are numbered by element in the order of the structure's list, and are given only where an element's atoms differ by 0.05 e or more.", "A Bader charge is not an oxidation state: in a salt it's usually smaller, and in an alloy it also counts how the atoms share the space.", "Our own script averages the atoms' charges, and gives any maximum of the density on a bond between two like atoms of a non-metal or metalloid to those atoms.", "The remaining notes are on the crystal's structure and ground state.", "A measured crystal that otherwise matches it is reported with a distortion to a lower symmetry, which the calculated one lacks.", "r²SCAN binds monovalent Cu in halides too weakly against divalent Cu and the metal, by 0.3 to 0.5 eV for each Cu atom in our tests against measurement. So it makes the real CuCl, CuBr and CuI unstable, and halides with less Cu too stable.", "r²SCAN puts Cu's and Ag's filled d levels too high, so such a compound's gap is typically 0.6 to 1.1 eV too narrow, and can close."], "values": {"mean_charges_e": {"Cu": 0.52, "P": 1.35, "S": -0.78, "Br": -0.6}, "charges_of_unlike_sites_e": {"S1": -0.72, "S2": -0.93, "S3": -0.75}, "mean_basin_volumes_Å3": {"Cu": 13.7, "P": 10.3, "S": 20.5, "Br": 29.9}}, "structure": {"cell": {"a": 6.803, "c": 33.612}, "sites": [["Cu", "18b", 0.0166, 0.3955, 0], ["Cu", "18b", 0.1651, 0.3654, 0.0743], ["P", "6a", 0, 0, 0.2458], ["S", "6a", 0, 0, 0.1843], ["S", "6a", 0, 0, 0.3666], ["S", "18b", 0.0054, 0.4864, 0.9337], ["Br", "6a", 0, 0, 0.4956]], "relaxed_in": "r²SCAN", "starting_structure": "a measured one from the Crystallography Open Database"}, "ground_state": {"method": "r²SCAN", "program": "our DFT code", "energy_above_hull_meV_per_atom": 13, "magnetic_order": "none"}, "notes_on_the_results": {"notes": ["The remaining notes are on the crystal's structure and ground state.", "The crystal's relaxation began in space group Cc with 26 atoms in the primitive cell, and ended within 0.03 Å of the higher symmetry of space group R3c."]}, "run_times": {"this_property": ["Our DFT code, r²SCAN single point with Bader charges (26 atoms, 98 k-points): 58 s on 16 vCPUs (Intel Xeon)."]}}